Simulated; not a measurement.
{"formula": "Mg3AgGa", "space_group": "C2/m", "property": "electric field gradients and quadrupole couplings", "method": {"name": "r²SCAN", "program": "dft", "known_error": "In our tests on 74 crystals, 83 quadrupole couplings of various elements lay typically 10% from the measured ones, and within 25% four times in five, though small ones can be far off."}, "notes": ["The gradients are for atoms at rest. Vzz is the tensor's principal value of largest size. A coupling is the size of eQVzz/h, for the isotope's tabulated quadrupole moment Q (Stone, IAEA, INDC(NDS)-0833, 2021). A site's number counts its element's sites in the structure's order."], "caution": "Some of these results are doubtful; see the notes after them.", "structure": {"cell": {"a": 10.448, "b": 4.833, "c": 7.982, "beta": 107.71}, "sites": [["Mg", "4i", 0.0708, 0, 0.3497], ["Mg", "4i", 0.2497, 0, 0.747], ["Mg", "4i", 0.4279, 0, 0.1449], ["Ag", "4i", 0.1404, 0, 0.0349], ["Ga", "4i", 0.3652, 0, 0.4623]], "relaxed_in": "r²SCAN", "starting_structure": "a calculated one from the Alexandria database"}, "values": {"sites": {"Mg1": {"Vzz_1e21_V_per_m2": -0.59, "asymmetry": 0.47, "isotope": "25Mg", "quadrupole_coupling_size_MHz": 2.84, "highest_NQR_line_MHz": 0.82}, "Mg2": {"Vzz_1e21_V_per_m2": -0.44, "asymmetry": 0.06, "isotope": "25Mg", "quadrupole_coupling_size_MHz": 2.1, "highest_NQR_line_MHz": 0.629}, "Mg3": {"Vzz_1e21_V_per_m2": 0.33, "asymmetry": 0.94, "isotope": "25Mg", "quadrupole_coupling_size_MHz": 1.6, "highest_NQR_line_MHz": 0.428}, "Ag": {"Vzz_1e21_V_per_m2": -1.71, "asymmetry": 0.09}, "Ga": {"Vzz_1e21_V_per_m2": 2.62, "asymmetry": 0.73, "Vzz_axis": "along its bonds to Ga and Mg", "isotope": "69Ga", "quadrupole_coupling_size_MHz": 10.8, "highest_NQR_line_MHz": 5.87}}}, "ground_state": {"method": "r²SCAN", "program": "dft", "energy_above_hull_meV_per_atom": 61, "magnetic_order": "none"}, "notes_on_the_results": {"notes": ["By Löwdin's projections, Ga's p orbital along the axis of Vzz holds 0.92 electrons, and the two across it 1.18 each on average. These counts move charge from anions to cations, so they compare only between sites with like neighbours, and to about 0.03 electron. In our tests such counts followed large changes of a gradient, but not always those of about 10%.", "At Mg1, Mg2, Mg3 and Ag, a coarser mesh of k-points may change the gradient by up to a quarter, or by 0.04 × 10²¹ V/m² where it is small.", "Where the asymmetry is near 1, Vzz's sign and axis say little."]}, "run_times": {"this_property": ["r²SCAN single point with electric field gradients, 2 runs (10 atoms): 19 s (1,176 k-points) and 35 s (2,304 k-points) on 16 vCPUs (AMD EPYC).", "r²SCAN single point (10 atoms, 480 k-points): 13 s on 16 vCPUs (AMD EPYC).", "Together these used 18 vCPU-minutes."]}}